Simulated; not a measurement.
{"formula": "BAs", "space_group": "F-43m", "property": "the gap, split-off energies, and Rashba and valley splittings of an insulator", "method": {"name": "a study of the band edges with spin–orbit coupling, starting from the crystal as relaxed in r²SCAN", "program": "dft", "settings": {"functional": "r2SCAN"}, "run_in": "r²SCAN with spin–orbit coupling", "as_run": ["The DFT code calculated the crystal again in r²SCAN with spin–orbit coupling, self-consistently and with no atom moved."], "in_general": "The DFT code finds the band edges self-consistently with spin–orbit coupling, on the ground state's structure. A Rashba or other linear coefficient is half the slope at which the spins' branches part, from where time reversal joins them. In r²SCAN, split-off energies lie typically 5% under the measurements in Carrier and Wei (arXiv:cond-mat/0403409). One giant Rashba splitting matches Sakano's photoemission (arXiv:1205.3005). The gaps are too narrow. The DFT code gives the levels and spins. Our own scripts take their differences and slopes, and take the crystal field out of a split-off energy by Hopfield's model."}, "notes": ["The DFT code calculated the crystal again in r²SCAN with spin–orbit coupling, self-consistently and with no atom moved."], "values": {"band_gap_with_spin–orbit_coupling_in_r²SCAN_in_eV": 1.31, "split-off_energy_of_the_valence_edge_in_r²SCAN_in_eV": 0.214, "spin_splitting_at_the_valence_edge_in_r²SCAN_in_meV": 0, "linear_coefficient_of_the_valence_edge's_spin_splitting_in_r²SCAN_in_eV_Å": null, "share_of_Rashba's_pattern_in_the_valence_edge's_spins_in_r²SCAN_in_%": null, "share_of_the_valence_edge's_spins_on_one_axis_in_r²SCAN_in_%": null, "overall_share_of_the_valence_edge's_spins_on_one_axis_in_r²SCAN_in_%": null, "split-off_energy_of_the_conduction_edge_in_r²SCAN_in_eV": null, "spin_splitting_at_the_conduction_edge_in_r²SCAN_in_meV": 0, "linear_coefficient_of_the_conduction_edge's_spin_splitting_in_r²SCAN_in_eV_Å": null, "share_of_Rashba's_pattern_in_the_conduction_edge's_spins_in_r²SCAN_in_%": null, "share_of_the_conduction_edge's_spins_on_one_axis_in_r²SCAN_in_%": null, "overall_share_of_the_conduction_edge's_spins_on_one_axis_in_r²SCAN_in_%": null, "valley_splitting_of_the_valence_edge_in_r²SCAN_in_meV": 0}, "structure": {"cell": {"a": 4.784}, "sites": [["B", "4a", 0, 0, 0], ["As", "4c", 0.25, 0.25, 0.25]], "relaxed_in": "r²SCAN", "starting_structure": "a measured one from the Crystallography Open Database"}, "notes_on_the_results": {"notes": ["Band gap with the coupling: 1.31 eV, indirect, from Γ to a point near k = (0.79, 0, 0), against 1.38 eV without it. Here k is in the reciprocal axes of the conventional cell.", "Without the coupling, the valence edge at Γ is a threefold level. With it, the edge there is fourfold, counting spins, and a twofold level lies 214 meV lower, which is the split-off energy.", "Without the coupling, the conduction edge isn't a threefold level that lies clear of the other bands, so it gets no split-off energy.", "Spins at the valence edge: the band's two branches lie within 1 meV of each other. At Γ the level is fourfold, or nearly, so no one linear coefficient describes it.", "Spins at the conduction edge: the band's two branches lie within 1 meV of each other. The edge is a valley away from the k-points at which time reversal makes them meet, so it has no linear coefficient. Of such points the band comes nearest to the edge at X, 241 meV higher, near which its branches part by 2αk, with α of 0.10 eV Å across [1 0 0] and next to nothing along it."]}, "run_times": {"this_calculation": ["r²SCAN+SOC single point with band energies (2 atoms, 7×7×7 k-mesh, with a search for the band edges over many further k-points): 5 s on 4 vCPUs (Intel Xeon)."]}}